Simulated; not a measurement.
{"formula": "Cr3Ti3Nb2O16", "space_group": "P1", "property": "orbital make-up of the electronic states", "method": {"name": "r²SCAN+U (U = 1 eV on Cr and 1.4 eV on Ti), with Löwdin's projections of the states", "program": "our DFT code", "known_error": "In our tests on eleven compounds of Cr to Ni, VASP's U, which acts on other orbitals than our DFT code's, gave the d states 1 to 9 points more of the valence edge, in one made the lowest empty state another band's, and moved the d states' centre up by up to 0.4 eV and the anion's p down by up to 0.6 in the five where those were compared, while another choice of orbitals often changes a share by 10 to 60% of itself."}, "notes": ["Our DFT code projects the states on free atoms' orbitals, made orthogonal by Löwdin's method, and our own script averages over energy, so counts and shares are approximate.", "A shell's centre is the mean energy of the middle 80% of its filled states, over all its element's atoms, and its marks are the means around their 10% and 90% points. Its count includes its share of the bonds, so a formally empty shell has one too.", "What a shell has below the lowest energy that is counted, as in the 2s bands of N, O and F, is left out, so its count can be short.", "Energies are from the valence-band top, and states are counted down to −12 eV. A shell may have gaps between its marks, so its centre is a mean and needn't be a level. Weight in a distant band can pull a mark far out, and the centre too.", "The U lowers the filled states of the shell that it acts on and raises the empty ones, so these figures depend on its size.", "The shares of the highest filled and the lowest empty state are means over any states that are degenerate with them. Those within 0.3 eV can differ, since a flatter band nearby can outweigh that state.", "The rest of the states lies in shells that aren't named, such as most elements' outer s, or in no orbital, as between the atoms. Most metals' empty p shells aren't projected on, so their neighbours' counts and shares take in part of that weight.", "The remaining notes are on the crystal's structure and ground state.", "In our tests on oxides, the gap in r²SCAN with a U missed measured ones by 0.5 eV on average, and was about as often too wide as too narrow.", "r²SCAN+U can choose the wrong magnetic order, or give one to a crystal that really has none."], "caution": "The crystal's structure or ground state is in some doubt; see the notes after the results.", "values": {"filled_shells": {"Cr 3d": {"electrons_per_atom": 4.0, "centre_eV": -2.58, "lower_mark_eV": -5.4, "upper_mark_eV": -0.3}, "Ti 3d": {"electrons_per_atom": 1.9, "centre_eV": -4.08, "lower_mark_eV": -5.5, "upper_mark_eV": -2.1}, "Nb 4d": {"electrons_per_atom": 2.5, "centre_eV": -4.73, "lower_mark_eV": -5.8, "upper_mark_eV": -2.2}, "O 2p": {"electrons_per_atom": 4.9, "centre_eV": -3.37, "lower_mark_eV": -5.4, "upper_mark_eV": -1.5}}, "shares_within_0.3_eV_of_the_valence_band_top_percent": {"Cr 3d": 54, "O 2p": 41, "Ti 3d": 2, "Nb 4d": 1, "the rest": 3}, "shares_within_0.3_eV_of_the_conduction_band_bottom_percent": {"Cr 3d": 57, "O 2p": 35, "Ti 3d": 3, "Nb 4d": 1, "the rest": 4}, "shares_of_the_highest_filled_state_percent": {"Cr 3d": 49, "O 2p": 45, "Nb 4d": 2, "the rest": 3}, "shares_of_the_lowest_empty_state_percent": {"Cr 3d": 57, "O 2p": 35, "Ti 3d": 3, "Nb 4d": 1, "the rest": 4}, "other_spins_edge_below_the_valence_band_top_eV": 1.22, "other_spins_edge_above_the_conduction_band_bottom_eV": 1.58, "top_and_bottom_have_opposite_spins": false}, "structure": {"cell": {"a": 5.869, "b": 5.9, "c": 9.233, "alpha": 90.34, "beta": 90.86, "gamma": 119.73}, "sites": [["Cr", "1a", 0, 0, 0], ["Cr", "1a", 0.0145, 0.5016, 0.0127], ["Cr", "1a", 0.1745, 0.8231, 0.4996], ["Ti", "1a", 0.4932, 0.4854, 0.0052], ["Ti", "1a", 0.6684, 0.3129, 0.5102], ["Ti", "1a", 0.6585, 0.8162, 0.5113], ["Nb", "1a", 0.1522, 0.3044, 0.2879], ["Nb", "1a", 0.4874, 0.9868, 0.7896], ["O", "1a", 0.0043, 0.4819, 0.3909], ["O", "1a", 0.1603, 0.3357, 0.899], ["O", "1a", 0.1706, 0.829, 0.8915], ["O", "1a", 0.3117, 0.6188, 0.1272], ["O", "1a", 0.3175, 0.1897, 0.126], ["O", "1a", 0.3626, 0.1372, 0.6278], ["O", "1a", 0.3617, 0.7008, 0.6289], ["O", "1a", 0.4904, 0.4816, 0.3912], ["O", "1a", 0.5113, -0.0091, 0.3965], ["O", "1a", 0.657, 0.8247, 0.8911], ["O", "1a", 0.6616, 0.3174, 0.8926], ["O", "1a", 0.7946, 0.133, 0.6298], ["O", "1a", 0.8375, 0.6549, 0.5994], ["O", "1a", 0.8445, 0.6629, 0.0947], ["O", "1a", 0.8833, 0.1915, 0.1268], ["O", "1a", 0.9999, 0.9882, 0.389]], "relaxed_in": "r²SCAN+U (U = 1 eV on Cr and 1.4 eV on Ti)", "starting_structure": "a calculated one from the Materials Project"}, "ground_state": {"method": "r²SCAN+U", "program": "our DFT code", "energy_above_hull_meV_per_atom": 113, "magnetic_order": "ferromagnetic", "kind_of_order_is_decided_in_this_method": false}, "notes_on_the_results": {"notes": ["The remaining notes are on the crystal's structure and ground state.", "The magnetic order is undecided, since the lowest states are too close to rank with confidence.", "The gap depends on the order: in r²SCAN+U and on the same k-points, another state, with opposed spins and no net moment, has a gap that is 0.05 eV wider.", "The electrons with a U may settle in several states, and this is the lowest that a search found in this cell."]}, "run_times": {"this_property": ["Our DFT code, r²SCAN+U single point with density of states (24 atoms, 144 k-points, 726-point k-mesh for the density of states, spin-polarised): 6.6 min on 16 vCPUs (AMD EPYC)."]}}